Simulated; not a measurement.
{"material": "amorphous Sr₀.₈Si₀.₂O₁.₂ on 4H-SiC", "family": "amorphous insulators on GaN and silicon carbide", "design": {"channel": "4H-SiC", "host": "Sr", "guest": "Si", "share": 0.2, "nitrogen": 0}, "what": "one cell of amorphous Sr₀.₈Si₀.₂O₁.₂", "formula": "Sr36O54Si9", "method": "Quenched from the melt with the learned potential PET-MAD, which also gave the vibrations, and relaxed with its cell in r²SCAN (our DFT code). The gap with vibrations is from one snapshot, so its difference from the gap at rest is noisy. A gap is at Γ. It passes over one filled level for every 20 anions, and up to as many empty ones that are spread over fewer than ten atoms. Our DFT code is version 0.2.0, and VASP is version 6.6.1, in our patched build r10. PET-MAD gives forces in two ways, as the gradient of its energy and by a quicker direct prediction, which needn't agree with it. This cell was quenched with the gradient, and the glasses in the method's own check against measurements with the direct forces. The optical permittivity is from r²SCAN in VASP.", "check_against_measurements": {"summary": "Barriers for holes were compared with 18 photoemission values from three groups, mostly of simple oxides on GaN. A change of insulator within one group's values was 0.63 eV off, against 1.03 eV for predicting no change, but among the metal oxides alone it was hardly better than predicting no change. Barriers for electrons failed the same check (1.6 eV off, no better than no change), and oxynitrides, the interface's own dipole and the other properties are unchecked.", "properties": {"barrier for holes": {"bar": "missed, with an error in a change of 0.63 eV, where 0.5 was allowed and predicting no change gives 1.03", "least_change_taken_as_resolved": "0.65 eV"}}, "failed": {"barrier for electrons": "an error in a change of 1.63 eV, against a bar of 0.50 and 1.60 for predicting no change"}}, "known_limit": "Against 12 measured cases on GaN and SiC, ten of this method's conduction edges were within about 0.8 eV, as often high as low. MgO's was about 3 eV too low, and that of an oxide of Al and Ti 1.5 eV too high. So a change in the barrier for electrons between insulators was no better than predicting none.", "caveats": ["By our own rule, a cell is partly crystallised if its cations' strongest Bragg peak is over half a perfect crystal's. Glassy ones have 0.15 to 0.4 of it, and some lie between.", "The hybrid's gaps of these glasses can miss those of real films by about 2 eV either way. Silica's is 9.9 eV against a measured 8.9 (Afanas'ev and Stesmans, 2000), and MgO's barriers on GaN are 2.3 eV for holes and 0.1 for electrons, against a measured 1.2 and 2.8 (Supardan and colleagues, 2019)."], "quench_ps": 13.8, "partly_crystallised": false, "density_g_cm3": 4.093, "optical_permittivity_zz": 3.036, "gap_ev": {"r2scan": 2.807, "hse06": 3.776, "dielectric_dependent_pbe0": 5.164, "dielectric_dependent_pbe0_with_vibrations": 5.075}, "cations": {"Si": {"anions_around": 4.0, "median_bond_angstrom": 1.638}, "Sr": {"anions_around": 5.694, "median_bond_angstrom": 2.541}}, "largest_force_left_ev_angstrom": 0.056, "structure_from_learned_potential": {"lattice_angstrom": [[11.985, 0.0, 0.0], [0.0, 11.985, 0.0], [0.0, 0.0, 11.985]], "sites_fractional": [["O", 0.2963, 0.4434, 0.4408], ["Sr", 0.127, 0.3416, 0.365], ["Sr", 0.4923, 0.8061, 0.7233], ["Sr", 0.0517, 0.0658, 0.1983], ["Sr", 0.8248, 0.0769, 0.9737], ["O", 0.0614, 0.8589, 0.5009], ["Sr", 0.3111, 0.8344, 0.1987], ["Sr", 0.1638, 0.8385, 0.7007], ["Si", 0.0064, 0.6379, 0.829], ["Sr", 0.7282, 0.303, 0.8269], ["O", 0.541, 0.464, 0.3094], ["O", 0.2502, 0.9351, 0.4308], ["Sr", 0.232, 0.0543, 0.9247], ["Sr", 0.2344, 0.5098, 0.9158], ["O", 0.0158, 0.039, 0.9322], ["O", 0.7716, 0.2603, 0.0447], ["O", 0.459, 0.0198, 0.5045], ["O", 0.561, 0.1866, 0.7763], ["Sr", 0.1197, 0.0838, 0.5153], ["O", 0.0653, 0.3007, 0.5656], ["Sr", 0.8679, 0.2411, 0.4996], ["Si", 0.356, 0.0249, 0.4167], ["O", 0.4254, 0.6971, 0.2848], ["O", 0.6361, 0.6327, 0.0872], ["O", 0.7166, 0.8199, 0.414], ["Sr", 0.3561, 0.1458, 0.661], ["O", 0.4571, 0.102, 0.9535], ["Sr", 0.9517, 0.3467, 0.0268], ["O", 0.4641, 0.9954, 0.7598], ["Sr", 0.8047, 0.6253, 0.9921], ["O", 0.2527, 0.253, 0.0086], ["O", 0.7654, 0.3904, 0.6223], ["Sr", 0.9357, 0.7072, 0.4057], ["O", 0.5974, 0.6631, 0.5373], ["Sr", 0.681, 0.4682, 0.4505], ["O", 0.0236, 0.6257, 0.9647], ["O", 0.2086, 0.9853, 0.1105], ["Sr", 0.8127, 0.8532, 0.7547], ["O", 0.8845, 0.5849, 0.8016], ["Sr", 0.3898, 0.1283, 0.1422], ["O", 0.1738, 0.4478, 0.0997], ["Sr", 0.0499, 0.8535, 0.9933], ["Sr", 0.3954, 0.6215, 0.4548], ["O", 0.432, 0.454, 0.026], ["Sr", 0.4306, 0.3043, 0.9013], ["O", 0.7953, 0.5805, 0.3361], ["Si", 0.2033, 0.3147, 0.1185], ["O", 0.4223, 0.8101, 0.9978], ["O", 0.251, 0.7437, 0.5371], ["Si", 0.3094, 0.7595, 0.9436], ["O", 0.8319, 0.8519, 0.0206], ["O", 0.3452, 0.6741, 0.8409], ["Sr", 0.6153, 0.847, 0.0034], ["O", 0.3149, 0.3354, 0.7497], ["O", 0.2438, 0.6908, 0.0447], ["O", 0.6631, 0.4705, 0.8907], ["O", 0.0854, 0.2605, 0.1619], ["O", 0.9849, 0.121, 0.3811], ["O", 0.917, 0.8141, 0.2242], ["Sr", 0.7076, 0.5737, 0.7171], ["O", 0.5563, 0.1849, 0.2383], ["O", 0.0031, 0.5126, 0.327], ["O", 0.8284, 0.3655, 0.3286], ["O", 0.2282, 0.8532, 0.8896], ["O", 0.8096, 0.7168, 0.5849], ["Sr", 0.2165, 0.4356, 0.6216], ["Sr", 0.0793, 0.6172, 0.1624], ["Sr", 0.626, 0.6879, 0.2714], ["Sr", 0.8701, 0.9692, 0.4523], ["O", 0.1889, 0.0464, 0.7043], ["Si", 0.8764, 0.485, 0.2817], ["Sr", 0.5971, 0.9902, 0.3355], ["O", 0.1564, 0.7515, 0.3283], ["Si", 0.8235, 0.8854, 0.1559], ["O", 0.2971, 0.1469, 0.4389], ["Si", 0.5359, 0.0704, 0.8476], ["O", 0.8518, 0.0199, 0.1664], ["Si", 0.6918, 0.7655, 0.535], ["Sr", 0.6334, 0.4195, 0.111], ["O", 0.4007, 0.9973, 0.293], ["Sr", 0.5203, 0.6028, 0.9345], ["O", 0.6522, 0.8663, 0.6179], ["Sr", 0.3692, 0.5209, 0.1975], ["O", 0.6489, 0.7359, 0.8312], ["O", 0.862, 0.0439, 0.6471], ["O", 0.6917, 0.8741, 0.1896], ["O", 0.6553, 0.0105, 0.8756], ["Sr", 0.4365, 0.2995, 0.3625], ["O", 0.9291, 0.2957, 0.8358], ["O", 0.0025, 0.7714, 0.8006], ["O", 0.2933, 0.3059, 0.221], ["Sr", 0.7546, 0.1924, 0.2396], ["Sr", 0.9535, 0.4229, 0.6927], ["Si", 0.1794, 0.8146, 0.4456], ["O", 0.725, 0.1086, 0.4361], ["Sr", 0.0104, 0.1327, 0.7584], ["O", 0.1004, 0.5642, 0.7612], ["O", 0.8773, 0.4971, 0.1457], ["Sr", 0.6453, 0.0654, 0.6158]]}, "structure_after_r2scan": {"lattice_angstrom": [[12.02, 0.36, 0.079], [0.36, 12.053, -0.244], [0.079, -0.244, 11.976]], "sites_fractional": [["O", 0.2976, 0.4496, 0.4393], ["Sr", 0.1237, 0.3508, 0.3595], ["Sr", 0.4892, 0.831, 0.6891], ["Sr", 0.0578, 0.0816, 0.1736], ["Sr", 0.8047, 0.0656, 0.993], ["O", 0.0447, 0.8614, 0.4931], ["Sr", 0.3057, 0.8272, 0.1986], ["Sr", 0.1475, 0.851, 0.6915], ["Si", 0.002, 0.6459, 0.8264], ["Sr", 0.7339, 0.3095, 0.8245], ["O", 0.5472, 0.4399, 0.307], ["O", 0.2307, 0.933, 0.418], ["Sr", 0.2739, 0.0363, 0.9216], ["Sr", 0.2246, 0.514, 0.9138], ["O", 0.9986, 0.0557, 0.9618], ["O", 0.7621, 0.2566, 0.0487], ["O", 0.4341, 0.9613, 0.5235], ["O", 0.5744, 0.181, 0.7819], ["Sr", 0.1136, 0.1005, 0.5223], ["O", 0.0705, 0.3177, 0.556], ["Sr", 0.8771, 0.2474, 0.4964], ["Si", 0.3498, 0.9985, 0.4253], ["O", 0.4199, 0.6832, 0.2825], ["O", 0.631, 0.6513, 0.0839], ["O", 0.7351, 0.8179, 0.4143], ["Sr", 0.362, 0.1389, 0.6607], ["O", 0.5, 0.098, 0.9761], ["Sr", 0.9442, 0.33, 0.0318], ["O", 0.4548, 0.005, 0.786], ["Sr", 0.8056, 0.6213, 0.9968], ["O", 0.2621, 0.2443, 0.0072], ["O", 0.761, 0.3925, 0.6224], ["Sr", 0.9245, 0.7015, 0.4072], ["O", 0.5924, 0.6866, 0.5294], ["Sr", 0.6776, 0.4728, 0.4482], ["O", 0.0202, 0.6288, 0.9602], ["O", 0.2255, 0.992, 0.1086], ["Sr", 0.7968, 0.8239, 0.7741], ["O", 0.8761, 0.6107, 0.7977], ["Sr", 0.3947, 0.1117, 0.1574], ["O", 0.1891, 0.4499, 0.1011], ["Sr", 0.0484, 0.8566, 0.9904], ["Sr", 0.3893, 0.6272, 0.457], ["O", 0.448, 0.4524, 0.0266], ["Sr", 0.4304, 0.2974, 0.909], ["O", 0.7823, 0.5807, 0.3315], ["Si", 0.2118, 0.3151, 0.1166], ["O", 0.4064, 0.81, 0.9965], ["O", 0.2377, 0.7491, 0.5297], ["Si", 0.2981, 0.7584, 0.9386], ["O", 0.822, 0.8509, 0.0149], ["O", 0.336, 0.6602, 0.8452], ["Sr", 0.5981, 0.8502, 0.0023], ["O", 0.3232, 0.3334, 0.7485], ["O", 0.2233, 0.7068, 0.0393], ["O", 0.6801, 0.4824, 0.8941], ["O", 0.0924, 0.2727, 0.1588], ["O", 0.9996, 0.1315, 0.3667], ["O", 0.9057, 0.7835, 0.2082], ["Sr", 0.6995, 0.5756, 0.7161], ["O", 0.5498, 0.1591, 0.2667], ["O", 0.9937, 0.5139, 0.3176], ["O", 0.829, 0.3668, 0.3254], ["O", 0.2215, 0.8529, 0.8772], ["O", 0.8048, 0.6977, 0.5842], ["Sr", 0.2207, 0.437, 0.622], ["Sr", 0.0719, 0.6237, 0.161], ["Sr", 0.6199, 0.7016, 0.2716], ["Sr", 0.8908, 0.9773, 0.4001], ["O", 0.1946, 0.0511, 0.7112], ["Si", 0.8688, 0.4836, 0.2763], ["Sr", 0.5986, 0.9868, 0.3595], ["O", 0.1467, 0.7483, 0.3199], ["Si", 0.8174, 0.8733, 0.1536], ["O", 0.3108, 0.1303, 0.4536], ["Si", 0.5524, 0.0687, 0.8515], ["O", 0.8569, 0.001, 0.1842], ["Si", 0.6994, 0.7695, 0.5332], ["Sr", 0.6417, 0.4331, 0.1067], ["O", 0.4067, 0.9728, 0.3032], ["Sr", 0.5155, 0.6067, 0.9341], ["O", 0.6698, 0.8783, 0.6176], ["Sr", 0.3729, 0.5046, 0.2046], ["O", 0.6253, 0.7395, 0.8219], ["O", 0.9053, 0.0923, 0.6311], ["O", 0.6853, 0.8781, 0.1898], ["O", 0.6723, 0.9961, 0.8528], ["Sr", 0.4322, 0.2941, 0.3735], ["O", 0.9323, 0.3161, 0.8365], ["O", 0.0024, 0.7786, 0.8027], ["O", 0.2985, 0.2993, 0.2212], ["Sr", 0.7355, 0.1976, 0.2498], ["Sr", 0.9493, 0.4323, 0.6896], ["Si", 0.1648, 0.8158, 0.4372], ["O", 0.7355, 0.1106, 0.4395], ["Sr", 0.0222, 0.1413, 0.786], ["O", 0.0931, 0.5642, 0.7549], ["O", 0.8642, 0.488, 0.1403], ["Sr", 0.7095, 0.0728, 0.6326]]}, "run_times": ["r²SCAN and HSE06 on the channel's crystal in our DFT code (8 atoms): 8 s on 16 vCPUs (Intel Xeon).", "melt and quench of the insulator on the channel with PET-MAD, 10 runs (279 atoms): 828 to 8,291 s each on 16 vCPUs (AMD EPYC, Intel Xeon).", "r²SCAN relaxation of the stack in our DFT code, 10 runs (375 atoms): 219 to 902 s each on 16 vCPUs (AMD EPYC, Intel Xeon).", "melt, quench and vibrations of the glass with PET-MAD, on its energy's gradient, 6 runs (99 atoms): 2,998 to 3,094 s each on 4 vCPUs (AMD EPYC).", "r²SCAN relaxation of the glass in our DFT code, 6 runs (99 atoms): 210 to 465 s each on 16 vCPUs (AMD EPYC, Intel Xeon).", "levels of the glass in our DFT code, once with HSE06 and twice with dielectric-dependent PBE0, 6 runs (99 atoms): 215 to 635 s each on 16 vCPUs (AMD EPYC, Intel Xeon)."]}